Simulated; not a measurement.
{"conductor": "Mo (bcc)", "boundary": "Σ13 (510)[001] symmetric tilt boundary", "disorientation_deg": 22.6, "guest": "N", "series": ["The resistance that guests add to the Σ13 (510)[001] symmetric tilt boundary of Mo (bcc)", "The resistance that N adds to conductors' grain boundaries"], "method": "Landauer transmission at zero bias between two semi-infinite perfect crystals, from plane-wave PAW DFT in our DFT code, in r²SCAN, PBEsol and LAK (the meta-GGA of Lebeda, Aschebrock and Kümmel), all on one structure. The junction's potential comes from a slab of 81 atoms, with about 15 Å or more of each crystal, k-points that span 38 Å or more, a Gaussian smearing of 0.1 eV and no search for lower electronic states. Each crystal's potential comes from a bulk run of its own. The plane waves fade out smoothly around 510 eV in r²SCAN, 480 eV in PBEsol and 570 eV in LAK. The conductance per area, G, is averaged over the electrons' energies at 300 K, with the atoms at rest, and is summed over 1,167 inequivalent k-points in r²SCAN, which the program refined. With G₁ and G₂ the perfect crystals' ballistic conductances, the specific resistance is 1/G − (1/G₁ + 1/G₂)/2, a formula that takes the arriving electrons' directions to be randomised. 1 fΩ m² is 10⁻¹⁵ Ω m². Those sizes and methods are of the cell with 3.95 guests per nm². The clean boundary has the same cutoffs, in its own repeat.", "structure_found_by": "The clean boundary is flat, ordered and at 0 K. 3,068 trials on interatomic potentials, ranked by the learned potential PET-MAD, proposed its forms. r²SCAN relaxed the best in a periodic bicrystal, whose boundaries are about 13 Å apart, and this is the lowest that ended soundly, or the simplest that ties with it. It was then set between two perfect crystals at r²SCAN's lattice, which were held at the offset of that bicrystal's grains, and r²SCAN relaxed the 20 Å between them again, in a slab with about 7 Å or more of each. At 1.32 guests per nm², a learned potential proposed the guest's sites, r²SCAN relaxed 8 of them, and the lowest sound one was taken. Each denser cell starts from that site in a smaller repeat, with no new search, so it needn't be the lowest form at its coverage, and whether it would form wasn't calculated. Every cell was relaxed as a bicrystal with guests at one of its two boundaries, whose grains could part and slide, and then between perfect crystals as the clean one was. The guests are an ordered array, and not a random one. The dilute guest had no moment over 0.1 μB, so no cell has spin.", "tests": "On 15 ordered grain boundaries in 11 conductors, 25 Å of each crystal in the slab changed the resistance by at most 0.5%. Relaxing a region about 10 Å thicker around each of those boundaries changed its resistance by at most 2%. As a second code, SIESTA with TBtrans repeated 200 of our smaller ordered boundaries in PBEsol, on the same structures and by the same formula. Of those, 95 had a guest, and 183 were drawn at random. It gave no result on 2 more. Our DFT code's whole resistance differed from SIESTA's by a median 1.3%, and by at most 20%. In seven null tests, in which the guest was the host's own atom in a shaken supercell, the resistance came within 1.5% of the clean boundary's, and our margin for a real change is twice that. Without the refined run, what the guests add in the main method moved by a median 0.2% of the clean boundary's resistance, and by at most 3%, in 51 cells of 19 cases. A null test at copper's coherent twin was then 3.6% off, so without that run the margin is 7% at a boundary that reflects under a tenth.", "lab_check": "We found no usable measurement of what a known amount of an impurity adds to a boundary's resistance. On elemental metals' clean boundaries this method missed its lab check, as in earlier studies, since real polycrystals resisted up to several times as much.", "the_dilute_site": {"about": "In r²SCAN, PBEsol and RPBE, on r²SCAN's structures, scaled to each method's lattice, at a fixed length and at 0 K. A negative energy favours the boundary over the guest's lowest site in the bulk. In 20 tests, twice the area moved such an energy by about 0.04 eV on average (3 to 6% of the mean size), and by 0.2 eV at most. The lab check above isn't of these energies.", "sort": "an added atom", "distance_from_the_boundary's_plane_A": 1.65, "segregation_energy_eV": {"r²SCAN": -1.93, "PBEsol": -1.93, "RPBE": -1.79}}, "by_coverage": [{"guests_per_nm2": 1.32, "guests'_spacing_along_their_rows_and_between_those_A": [9.3, 8.1], "doubts": ["Some of these results are doubtful; see the notes after them."], "results": {"r²SCAN": {"specific_resistance_fOhm_m2": 0.654, "conductance_per_fOhm_m2": 0.6827, "perfect_crystal's_ballistic_conductance_per_fOhm_m2": 1.23, "percent_of_channels_reflected": 44.7, "program's_estimate_of_the_k_sum's_error_in_the_conductance_percent": 0.8}, "PBEsol": {"specific_resistance_fOhm_m2": 0.623, "conductance_per_fOhm_m2": 0.7096, "perfect_crystal's_ballistic_conductance_per_fOhm_m2": 1.27, "percent_of_channels_reflected": 44.2, "program's_estimate_of_the_k_sum's_error_in_the_conductance_percent": 0.8}, "LAK": {"specific_resistance_fOhm_m2": 0.694, "conductance_per_fOhm_m2": 0.6522, "perfect_crystal's_ballistic_conductance_per_fOhm_m2": 1.19, "percent_of_channels_reflected": 45.3, "program's_estimate_of_the_k_sum's_error_in_the_conductance_percent": 0.8}}, "clean_boundary's_specific_resistance_fOhm_m2": {"r²SCAN": 0.588, "PBEsol": 0.56, "LAK": 0.625}, "added_resistance_fOhm_m2": {"r²SCAN": 0.066, "PBEsol": 0.062, "LAK": 0.069}, "added_as_percent_of_the_clean": {"r²SCAN": 11, "PBEsol": 11, "LAK": 11}, "agreement": "All 3 methods with a value have it raise the resistance, by 11%.", "in_r²SCAN": {"guest's_neighbours_within_1.25_times_its_shortest_bonds_A": {"Mo": [2.05, 2.08, 2.15, 2.15, 2.16, 2.16]}, "widening_over_the_clean_boundary_A": 0.09, "grains'_slide_from_the_start_A": 0.04, "largest_change_in_a_distance_under_3.5_A_from_the_start_A": 0.03, "guest's_Bader_charge_e": -1.56}, "notes_on_the_results": {"doubts": ["In r²SCAN and PBEsol and LAK this cell or the clean one lacks the second, refined self-consistent run, so their difference is less sure."]}}, {"guests_per_nm2": 3.95, "guests'_spacing_along_their_rows_and_between_those_A": [3.2, 8.0], "doubts": ["Some of these results are doubtful; see the notes after them."], "results": {"r²SCAN": {"specific_resistance_fOhm_m2": 0.883, "conductance_per_fOhm_m2": 0.5908, "perfect_crystal's_ballistic_conductance_per_fOhm_m2": 1.24, "percent_of_channels_reflected": 52.2, "program's_estimate_of_the_k_sum's_error_in_the_conductance_percent": 1.0}, "PBEsol": {"specific_resistance_fOhm_m2": 0.852, "conductance_per_fOhm_m2": 0.6104, "perfect_crystal's_ballistic_conductance_per_fOhm_m2": 1.27, "percent_of_channels_reflected": 52.0, "program's_estimate_of_the_k_sum's_error_in_the_conductance_percent": 0.9}, "LAK": {"specific_resistance_fOhm_m2": 0.934, "conductance_per_fOhm_m2": 0.5647, "perfect_crystal's_ballistic_conductance_per_fOhm_m2": 1.2, "percent_of_channels_reflected": 52.8, "program's_estimate_of_the_k_sum's_error_in_the_conductance_percent": 1.0}}, "clean_boundary's_specific_resistance_fOhm_m2": {"r²SCAN": 0.588, "PBEsol": 0.56, "LAK": 0.625}, "added_resistance_fOhm_m2": {"r²SCAN": 0.295, "PBEsol": 0.292, "LAK": 0.31}, "added_as_percent_of_the_clean": {"r²SCAN": 50, "PBEsol": 52, "LAK": 50}, "agreement": "All 3 methods with a value have it raise the resistance, by 50% to 52%.", "in_r²SCAN": {"guest's_neighbours_within_1.25_times_its_shortest_bonds_A": {"Mo": [2.07, 2.13, 2.16, 2.16, 2.17, 2.17]}, "widening_over_the_clean_boundary_A": 0.23, "grains'_slide_from_the_start_A": 0.19, "largest_change_in_a_distance_under_3.5_A_from_the_start_A": 0.15, "guest's_Bader_charge_e": -1.55}, "notes_on_the_results": {"doubts": ["In r²SCAN and PBEsol and LAK this cell or the clean one lacks the second, refined self-consistent run, so their difference is less sure."]}}], "the_boundary": {"about": "In r²SCAN, for the clean boundary in the periodic bicrystal. A bond joins atoms within 3.8 Å. An atom is disturbed if its neighbours lie, as a root mean square, over a tenth of the shortest bond from their places in either grain.", "lattice_constants_A": [3.151, 3.151, 3.151], "energy_J_m2": 1.951, "excess_volume_A3_per_A2": 0.21, "repeat's_area_A2": 25.3, "the_boundary's_plane_is": "a mirror", "disturbed_atoms_per_nm2": 23.7, "net_bonds_missing_per_nm2": 11.9, "shortest_distances_A": {"bicrystal": {"Mo–Mo": 2.54}, "bulk": {"Mo–Mo": 2.73}}}, "structure_at_3.95_guests_per_nm2": {"guest's_place_among_the_atoms_between_counted_from_0": 19, "repeat_in_the_plane_A": [[3.1508, 0.0, 0.0], [-1.5754, 8.0329, 0.0]], "lower_crystal": {"fills_the_heights_below_A": 3.217, "vectors_A": [[3.1508, 0.0, 0.0], [1.5754, 8.0329, 0.0], [0.0, -3.0896, 0.6179]], "atoms_A": [["Mo", 1.575, -0.012, 6.615]]}, "atoms_between_A": [["Mo", -0.001, 7.401, 3.528], ["Mo", -0.001, 4.311, 4.139], ["Mo", -0.001, 1.219, 4.766], ["Mo", 1.575, 6.168, 5.382], ["Mo", 1.575, 3.074, 5.988], ["Mo", -0.001, 8.024, 6.626], ["Mo", -0.001, 4.932, 7.223], ["Mo", -0.001, 1.838, 7.87], ["Mo", 1.575, 6.798, 8.489], ["Mo", 1.575, 3.68, 9.035], ["Mo", 1.575, 0.6, 9.753], ["Mo", -0.001, 5.564, 10.264], ["Mo", -0.001, 2.431, 10.959], ["Mo", 1.575, 7.442, 11.652], ["Mo", 1.575, 4.25, 11.999], ["Mo", 1.575, 1.309, 12.974], ["Mo", -0.001, 6.013, 13.272], ["Mo", 1.575, 4.197, 14.582], ["Mo", 1.575, 7.391, 14.994], ["N", 1.575, 0.848, 14.99], ["Mo", -0.001, 2.214, 15.562], ["Mo", -0.001, 5.383, 16.339], ["Mo", 1.575, 0.391, 17.066], ["Mo", 1.575, 3.49, 17.582], ["Mo", 1.575, 6.583, 18.186], ["Mo", -0.001, 1.673, 18.802], ["Mo", -0.001, 4.744, 19.428], ["Mo", -0.001, 7.831, 20.075], ["Mo", 1.575, 2.897, 20.672], ["Mo", 1.575, 5.978, 21.283], ["Mo", -0.001, 1.038, 21.906], ["Mo", -0.001, 4.126, 22.528], ["Mo", -0.001, 7.217, 23.147]], "upper_crystal": {"fills_the_heights_above_A": 23.453, "vectors_A": [[-3.1508, 0.0, 0.0], [-1.5754, -8.0329, 0.0], [0.0, 3.0896, 0.6179]], "atoms_A": [["Mo", 1.575, -0.193, 20.055]]}}, "run_times": ["r²SCAN relaxation between two leads, in our DFT code (54 atoms): 13 s on one H200.", "r²SCAN relaxation of a bicrystal and its third vector, in our DFT code, 2 runs (126 to 127 atoms): 160 to 240 s each on 32 vCPUs (Intel Xeon).", "r²SCAN relaxation between two leads, in our DFT code, 2 runs (55 to 163 atoms): 100 to 373 s each on 32 vCPUs (AMD EPYC, Intel Xeon).", "r²SCAN transmission in our DFT code, in which at least one calculation stopped for want of memory (241 atoms): 2,494 s on 32 vCPUs (AMD EPYC 9755).", "r²SCAN transmission in our DFT code (241 atoms): 363 s on one H100.", "PBEsol transmission in our DFT code, 3 runs (80 to 241 atoms): 519 to 8,621 s each on 32 vCPUs (AMD EPYC, AMD EPYC 9755).", "LAK transmission in our DFT code, in which at least one calculation stopped for want of memory (241 atoms): 1,753 s on 32 vCPUs (Intel Xeon).", "LAK transmission in our DFT code (241 atoms): 434 s on one H100.", "r²SCAN transmission in our DFT code, 2 runs (80 to 81 atoms): 827 to 2,662 s each on 32 vCPUs (AMD EPYC 9755).", "LAK transmission in our DFT code, 2 runs (80 to 81 atoms): 962 to 1,470 s each on 32 vCPUs (AMD EPYC, AMD EPYC 9755).", "r²SCAN relaxation of a bicrystal and its third vector, in our DFT code, 2 runs (42 to 43 atoms): 33 to 122 s each on 16 vCPUs (Intel Xeon)."]}